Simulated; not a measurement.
{"formula": "BaSrCrAmO6", "space_group": "C2/c", "property": "refractive index and optical absorption", "method": {"name": "r²SCAN+U by independent particles, moved to HSE06's gap, without excitons, local fields, phonons or spin–orbit coupling", "program": "dft", "known_error": "We have no test on magnets, and in our tests on 54 other crystals with direct gaps over 1.2 eV, it missed the refractive index measured below the gap by 3% on average."}, "notes": ["Spin–orbit coupling, which is left out, splits a partly filled f shell, and may change the gap and this spectrum markedly.", "The onsets share the error of HSE06's gap. We have no test on such magnets, and in our tests on four magnetic dioxides of actinides HSE06 missed the measured gap by 0.3 eV on average.", "The remaining notes are on the crystal's structure and ground state.", "Nearly all the compounds of Am from which the hull is built are copies of like elements' compounds, so a missing competing phase is likelier than usual.", "A partly filled 5f shell has several states in r²SCAN, and a calculation can end in one that is up to 0.1 eV per atom above the lowest, with another gap and another ranking of the magnetic orders. In our tests against measurement, r²SCAN bound trivalent americium too weakly, by about 0.8 eV for each Am atom, and tetravalent by 0.4. So it can make americium divalent where it really isn't.", "The ground state's moments on americium are the spins alone, without the orbital moments that spin–orbit coupling brings. In trivalent americium, the usual kind, the orbital moment cancels the spin, so americium may really have no moment.", "r²SCAN puts the filled 5f levels of americium too high and the empty ones too low, so the real gap may be much wider than r²SCAN's, as it was by 1.5 to 2 eV in our tests of three dioxides.", "r²SCAN+U can choose the wrong magnetic order, or give one to a crystal that really has none."], "caution": "Some of these results are doubtful; see the notes after them.", "values": {"refractive_index_at_long_wavelengths": 2.45, "electronic_permittivity": 6.02, "refractive_index_at_589_nm": 3.39, "refractive_index_at_589_nm_by_polarisation": {"along b": 2.43, "nearly perpendicular to the ab plane": 3.82, "at 9° from a": 3.92}, "birefringence_at_long_wavelengths": 0.268, "birefringence_at_589_nm": 1.486, "abbe_number": null, "onset_of_direct_absorption_at_1_per_μm_eV": 1.95, "onset_above_band_gap_eV": 0.2, "onset_of_direct_absorption_at_10_per_μm_eV": 2.05, "direct_absorption_at_589_nm_per_μm": 17, "efficiency_of_an_ideal_solar_cell_0.5_μm_thick_by_direct_absorption_percent": 21.7}, "structure": {"cell": {"a": 8.146, "b": 8.277, "c": 8.135, "beta": 90.04}, "sites": [["Ba", "4e", 0, 0.0025, 0.25], ["Sr", "4e", 0, 0.504, 0.25], ["Cr", "4c", 0.25, 0.25, 0], ["Am", "4d", 0.25, 0.25, 0.5], ["O", "8f", 0.0086, 0.2622, 0.039], ["O", "8f", 0.2105, 0.2571, 0.7586], ["O", "8f", 0.247, 0.0074, 0.0001]], "relaxed_in": "r²SCAN+U (U = 1 eV on Cr)", "starting_structure": "a guess, made by putting other elements into another crystal's structure, with its cell estimated from like compounds, by learned potentials and a fit to DFT's volumes"}, "ground_state": {"method": "r²SCAN+U", "program": "dft", "energy_above_hull_meV_per_atom": 45, "magnetic_order": "antiferromagnetic", "kind_of_order_is_decided_in_this_method": false}, "notes_on_the_results": {"notes": ["Every transition is moved up by 1.07 eV, which makes the least direct gap 1.85 eV, as in HSE06. The band gap in HSE06 is 1.75 eV, and without phonons nothing is absorbed between the two.", "The transition across r²SCAN+U's least direct gap is forbidden or nearly so: its Kane energy 2|p|²/m is under 0.01 eV. The first transition at that point whose mean Kane energy is 1 eV or more lies 2.25 eV higher.", "Some polarisation reaches 1 per μm at 1.91 eV, and at 2.25 eV all of them do, a spread of 0.34 eV. The first polarisation lies at 22° from c and the last along b, 90° apart.", "Up to 9 eV, the mean ε₂, smoothed by 0.1 eV, has 5 peaks, of which the lowest in energy and the most prominent are 6.3 at 2.2 eV, 2.3 at 3.5 eV, 4.5 at 6.0 eV and 4.5 at 8.0 eV.", "Light of 589 nm lies above the direct gap, so the index there is the real part of a complex one, which we haven't tested and which can change fast with the wavelength. The mean index doesn't rise from 656 nm to 486, where it is 3.01 and 2.18, so it has no Abbe number.", "The mean indices, the absorption, its onsets and the efficiency are from n and k averaged over the three principal polarisations, whose permittivities are the eigenvalues of the complex tensor. The electronic permittivity is the mean of those eigenvalues in the static limit, and so needn't be the mean index squared. At 589 nm the three polarisations have indices of 2.43, 3.84 and 3.89, and coefficients 4πk/λ of 0.58, 27 and 23 per μm. The principal polarisations aren't all linear here, so their indices differ from those of linear ones, which give the birefringence. The onsets that are given for single polarisations are for linear ones, which needn't be these. Where the polarisations differ much, a real film or powder can be far from their mean, depending on its grains' size and orientation.", "Sunlight (AM1.5G) offers 21.1 mA/cm² above the band gap of 1.75 eV, of which a film 500 nm thick on a mirror, with no reflection at its front, absorbs 16.3 by direct transitions. With only the radiative loss of a perfect absorber with that gap, a film's efficiency would be 21.7%. That is as uncertain as the absorption near the edge.", "The shift exceeds the gap that it corrects, so the strength of the absorption near the edge is uncertain. Where that absorption is strong, the index is uncertain too, even at long wavelengths. In a magnet one shift for all transitions is crude, and those within an ion's own shell, which colour many such crystals, are missing. With Am, spin–orbit coupling could lower the edge by anything from almost nothing to about 1.2 eV, and no value from this spectrum is corrected for that. If p, d or f levels of Am form a band edge, spin–orbit coupling mixes them, which can brighten a weak or forbidden transition, though not one that parity forbids, and can shrink the spread between polarisations. r²SCAN+U misplaces the f levels of Am, so the transitions from or to them are unreliable.", "The remaining notes are on the crystal's structure and ground state.", "The crystal's relaxation began in space group P-1 with 20 atoms in the primitive cell, and ended within 0.03 Å of the higher symmetry of space group C2/c."]}, "run_times": {"this_property": ["HSE06 single point with band energies, 2 runs (40 atoms, 16 k-points, bands at 7 k-points, spin-polarised): 16 to 19 min each on 32 vCPUs (Intel Xeon).", "PBEsol+U single point, 2 runs (40 atoms, 4 k-points, spin-polarised): 53 to 55 s each on 4 vCPUs (Intel Xeon).", "PBEsol+U search for the lowest filling of the orbitals (40 atoms, 4 k-points, spin-polarised, light settings): 8.9 min on 4 vCPUs (Intel Xeon).", "r²SCAN+U single point with independent-particle optics, 2 runs (40 atoms, 90 k-points, spin-polarised): 5.7 min (1 k-point for the optics, 159 empty bands) and 2.8 h (226 empty bands, k·p interpolation between the k-points) on 16 vCPUs (Intel Xeon).", "Together these used 66 vCPU-hours."]}}